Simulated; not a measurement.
{"material": "amorphous Si₀.₆Nb₀.₄O₂.₂ on InP", "family": "amorphous insulators on silicon, germanium and other cubic channels", "design": {"channel": "InP", "host": "Si", "guest": "Nb", "share": 0.4, "nitrogen": 0}, "what": "one periodic stack of amorphous Si₀.₆Nb₀.₄O₂.₂ and InP(001), with two interfaces", "formula": "In48Nb18O111P40Si27", "method": "A stack is periodic, with two abrupt interfaces on InP(001), and has no native oxide, interlayer, hydrogen or fixed charge. Both of the channel's faces end in In. The insulator has just enough extra anions to take the electrons of the faces' cut bonds. The insulator was melted and quenched between the faces by the learned potential PET-MAD, with every mass set to 25 u, under restraints that keep the channel whole, its back bonds free of anions, the anions apart and the film unpolarised. Then r²SCAN relaxed it for up to about eight steps at one k-point, with the channel's inner planes held, and lined up the two sides by the potentials at their atoms. The insulator's edges are medians over 6 cells of the glass alone, which PET-MAD quenched and r²SCAN relaxed. They are from PBE0 with 1/ε∞ of exact exchange, in one snapshot of PET-MAD's zero-point and 300 K vibrations. The channel's edges are HSE06's at r²SCAN's lattice, with the valence edge raised as spin–orbit coupling raises r²SCAN's. The code is our DFT code, but for the channel's lattice and spin–orbit shift and the glass's ε∞, which are VASP's.", "check_against_measurements": {"summary": "This method failed its check, against internal photoemission from one group on 12 channels and photoemission from seven groups on silicon. Between channels, a change in the insulator's conduction edge over the channel's valence edge was 0.68 eV off (root mean square), where 0.5 was allowed and predicting no change gives 0.70. A change of insulator was 0.69 eV off for electrons, against 0.64, and 0.87 for holes, against 0.92. Without silica, both were about twice as far off as predicting no change. Against internal photoemission, the conduction edges of insulators other than silica lay 0.5 eV too low on silicon, on average, and 0.5 eV too high on germanium. Barriers for holes were 0.7 eV too high on average, and Al₂O₃'s and HfO₂'s on silicon 0.9 to 2.3 eV too high. Nine of the alloy channels weren't compared, SiGe among them. The channel's gap, which the barrier for electrons subtracts, is unchecked, as are the density, the permittivity and the bonds.", "properties": {}}, "caveats": ["The potential feels no long-range field, and it sets where the ions near the interface end up, and so the interface's dipole. Melting eight pairs again in r²SCAN moved their mean barriers by up to 0.7 eV, and the standard errors leave that out.", "A stack has a gap if r²SCAN gives it over 0.3 eV at its one k-point. The others are averaged in, and the mean is unsound if they are the majority.", "By our own rule, a cell is partly crystallised if its cations' strongest Bragg peak is over half a perfect crystal's. Glassy ones have 0.15 to 0.4 of it, and some lie between.", "The hybrid's gaps of these glasses can miss those of real films by about 2 eV either way. Silica's is 9.9 eV against a measured 8.9 (Afanas'ev and Stesmans, 2000)."], "this_stack": {"electron_barrier_ev": 1.846, "hole_barrier_ev": 3.49, "r2scan_gap_at_one_k_point_ev": 1.369}, "mean_of_all_stacks": {"electron_barrier_ev": 1.752, "hole_barrier_ev": 3.585, "percent_with_a_gap": 100.0}, "partly_crystallised": false, "strongest_bragg_peak_of_the_cations": 0.187, "mean_atom_of_the_channel_faces": {"bonds_to_insulator_anions": 2.688, "bonds_to_insulator_cations": 0.125, "bonds_along_the_face": 0.0, "share_with_under_four_bonds": 0.0}, "largest_force_left_ev_angstrom": 0.024, "quench_ps": 13.8, "structure_from_learned_potential": {"lattice_angstrom": [[11.81, 0.0, 0.0], [0.0, 11.81, 0.0], [0.0, 0.0, 33.413]], "sites_fractional": [["In", 0.0327, 0.0224, 0.4316], ["In", 0.2915, 0.2221, 0.4484], ["In", 0.0471, 0.5387, 0.4419], ["In", 0.2604, 0.7449, 0.4382], ["In", 0.4946, 0.9957, 0.4389], ["In", 0.7342, 0.2452, 0.435], ["In", 0.4734, 0.4744, 0.4509], ["In", 0.8061, 0.7985, 0.4409], ["P", 0.1424, 0.3724, 0.4048], ["P", 0.3852, 0.1227, 0.391], ["P", 0.1447, 0.8784, 0.3932], ["P", 0.3851, 0.614, 0.3985], ["P", 0.6184, 0.3859, 0.3974], ["P", 0.8798, 0.1326, 0.3964], ["P", 0.6378, 0.8773, 0.4], ["P", 0.8846, 0.6302, 0.4012], ["In", 0.0106, 0.2636, 0.3551], ["In", 0.2561, 0.0053, 0.3494], ["In", 0.0058, 0.7545, 0.3534], ["In", 0.2512, 0.498, 0.3546], ["In", 0.5071, 0.2578, 0.3517], ["In", 0.7536, 0.0041, 0.3526], ["In", 0.505, 0.7482, 0.3553], ["In", 0.7523, 0.5055, 0.355], ["P", 0.125, 0.125, 0.3093], ["P", 0.375, 0.375, 0.3093], ["P", 0.125, 0.625, 0.3093], ["P", 0.375, 0.875, 0.3093], ["P", 0.625, 0.125, 0.3093], ["P", 0.875, 0.375, 0.3093], ["P", 0.625, 0.625, 0.3093], ["P", 0.875, 0.875, 0.3093], ["In", 0.0, 0.0, 0.2651], ["In", 0.25, 0.25, 0.2651], ["In", 0.0, 0.5, 0.2651], ["In", 0.25, 0.75, 0.2651], ["In", 0.5, 0.0, 0.2651], ["In", 0.75, 0.25, 0.2651], ["In", 0.5, 0.5, 0.2651], ["In", 0.75, 0.75, 0.2651], ["P", 0.125, 0.375, 0.2209], ["P", 0.375, 0.125, 0.2209], ["P", 0.125, 0.875, 0.2209], ["P", 0.375, 0.625, 0.2209], ["P", 0.625, 0.375, 0.2209], ["P", 0.875, 0.125, 0.2209], ["P", 0.625, 0.875, 0.2209], ["P", 0.875, 0.625, 0.2209], ["In", 0.0, 0.25, 0.1767], ["In", 0.25, 0.0, 0.1767], ["In", 0.0, 0.75, 0.1767], ["In", 0.25, 0.5, 0.1767], ["In", 0.5, 0.25, 0.1767], ["In", 0.75, 0.0, 0.1767], ["In", 0.5, 0.75, 0.1767], ["In", 0.75, 0.5, 0.1767], ["P", 0.125, 0.125, 0.1325], ["P", 0.375, 0.375, 0.1325], ["P", 0.125, 0.625, 0.1325], ["P", 0.375, 0.875, 0.1325], ["P", 0.625, 0.125, 0.1325], ["P", 0.875, 0.375, 0.1325], ["P", 0.625, 0.625, 0.1325], ["P", 0.875, 0.875, 0.1325], ["In", 0.9906, 0.0121, 0.0877], ["In", 0.2499, 0.2501, 0.0884], ["In", 0.9892, 0.5099, 0.0903], ["In", 0.2395, 0.7605, 0.0889], ["In", 0.4988, 0.0016, 0.0887], ["In", 0.7441, 0.2561, 0.0862], ["In", 0.492, 0.5075, 0.0876], ["In", 0.7372, 0.7632, 0.0895], ["P", 0.1265, 0.3914, 0.052], ["P", 0.3683, 0.1156, 0.0454], ["P", 0.1125, 0.8861, 0.0441], ["P", 0.3567, 0.6321, 0.0463], ["P", 0.6181, 0.3844, 0.043], ["P", 0.8763, 0.1411, 0.0392], ["P", 0.6264, 0.8913, 0.0399], ["P", 0.854, 0.6304, 0.0496], ["In", 0.9998, 0.2948, 0.0024], ["In", 0.2282, 0.0112, 0.9965], ["In", 0.9875, 0.7451, 0.0078], ["In", 0.2284, 0.5062, 0.9976], ["In", 0.4847, 0.2569, 0.0048], ["In", 0.771, 0.0025, 0.9936], ["In", 0.4883, 0.757, 0.0067], ["In", 0.7356, 0.5232, 0.9972], ["O", 0.5035, 0.6264, 0.8827], ["O", 0.4657, 0.4683, 0.6288], ["O", 0.1023, 0.7549, 0.8431], ["Nb", 0.3631, 0.3214, 0.8726], ["O", 0.3544, 0.5424, 0.9551], ["O", 0.6207, 0.1445, 0.7952], ["O", 0.5957, 0.5431, 0.4855], ["Nb", 0.4947, 0.5686, 0.9362], ["Si", 0.5225, 0.4363, 0.5873], ["O", 0.0995, 0.1505, 0.5545], ["O", 0.2245, 0.0682, 0.8804], ["Nb", 0.288, 0.3953, 0.5344], ["Si", 0.8599, 0.7908, 0.9337], ["O", 0.2936, 0.6363, 0.6364], ["Nb", 0.2115, 0.9707, 0.6866], ["O", 0.5816, 0.9097, 0.774], ["O", 0.448, 0.3036, 0.4753], ["O", 0.234, 0.0028, 0.5894], ["O", 0.9149, 0.9576, 0.5666], ["O", 0.4999, 0.7115, 0.5249], ["O", 0.8478, 0.5459, 0.7751], ["O", 0.8589, 0.7554, 0.7669], ["Si", 0.5105, 0.188, 0.4922], ["Si", 0.3457, 0.8362, 0.9244], ["O", 0.4661, 0.5197, 0.7098], ["O", 0.1059, 0.2454, 0.6447], ["O", 0.6547, 0.6366, 0.754], ["Nb", 0.9774, 0.9126, 0.5158], ["O", 0.1348, 0.9013, 0.5273], ["Nb", 0.1847, 0.1572, 0.6031], ["O", 0.8749, 0.5449, 0.6918], ["O", 0.9253, 0.0561, 0.7869], ["O", 0.5521, 0.2148, 0.9514], ["O", 0.9058, 0.6486, 0.8454], ["O", 0.8944, 0.4375, 0.9849], ["Nb", 0.358, 0.518, 0.669], ["O", 0.9649, 0.8725, 0.4593], ["O", 0.2653, 0.8741, 0.8127], ["O", 0.7212, 0.0548, 0.5317], ["O", 0.1415, 0.6573, 0.4682], ["O", 0.9544, 0.7458, 0.5271], ["O", 0.9596, 0.8027, 0.9002], ["O", 0.4801, 0.4261, 0.9035], ["O", 0.6709, 0.4962, 0.9378], ["O", 0.2614, 0.3067, 0.9165], ["Si", 0.2479, 0.2455, 0.9596], ["O", 0.6103, 0.1425, 0.4617], ["O", 0.6551, 0.5965, 0.8303], ["Nb", 0.5932, 0.5033, 0.7478], ["O", 0.8233, 0.2437, 0.5609], ["Nb", 0.9927, 0.5176, 0.9436], ["O", 0.7302, 0.6629, 0.53], ["O", 0.8746, 0.8735, 0.6358], ["O", 0.7452, 0.0604, 0.61], ["Si", 0.5991, 0.6144, 0.5256], ["Si", 0.0083, 0.7006, 0.872], ["O", 0.3918, 0.0454, 0.8], ["Si", 0.6648, 0.187, 0.9265], ["O", 0.8719, 0.6641, 0.953], ["O", 0.0828, 0.6136, 0.9829], ["Si", 0.749, 0.4291, 0.6049], ["O", 0.2436, 0.2631, 0.8391], ["O", 0.8171, 0.2497, 0.8233], ["O", 0.2415, 0.4662, 0.776], ["O", 0.6049, 0.9529, 0.86], ["Si", 0.8143, 0.9404, 0.5995], ["O", 0.3366, 0.475, 0.8492], ["O", 0.7585, 0.2903, 0.9301], ["O", 0.1563, 0.1156, 0.4651], ["O", 0.412, 0.0936, 0.4857], ["O", 0.2715, 0.8432, 0.6613], ["O", 0.6351, 0.3478, 0.5945], ["Si", 0.0689, 0.4753, 0.5894], ["O", 0.4061, 0.8386, 0.4641], ["O", 0.2555, 0.0924, 0.6595], ["O", 0.7434, 0.8339, 0.9122], ["Nb", 0.7868, 0.6712, 0.8089], ["O", 0.8188, 0.3689, 0.6418], ["O", 0.8224, 0.0028, 0.8645], ["Nb", 0.8846, 0.6158, 0.5402], ["O", 0.4427, 0.7547, 0.9448], ["O", 0.7911, 0.8743, 0.4984], ["Si", 0.7747, 0.4733, 0.6726], ["Si", 0.2176, 0.7484, 0.63], ["O", 0.1107, 0.3922, 0.7125], ["O", 0.497, 0.3317, 0.8368], ["O", 0.6407, 0.3942, 0.787], ["Si", 0.2378, 0.7661, 0.8402], ["Nb", 0.9225, 0.6355, 0.7367], ["Si", 0.9868, 0.8307, 0.6609], ["O", 0.0594, 0.6006, 0.8994], ["O", 0.4604, 0.5318, 0.7936], ["O", 0.279, 0.3799, 0.6638], ["Nb", 0.5403, 0.5014, 0.8486], ["O", 0.318, 0.1216, 0.9503], ["O", 0.9881, 0.0657, 0.4985], ["O", 0.2571, 0.8753, 0.9583], ["Si", 0.1649, 0.5005, 0.7375], ["O", 0.7153, 0.8712, 0.5743], ["Nb", 0.5467, 0.0063, 0.8096], ["Si", 0.2405, 0.8973, 0.5593], ["Si", 0.1708, 0.1479, 0.845], ["Si", 0.7298, 0.9009, 0.8693], ["O", 0.0393, 0.167, 0.8559], ["Si", 0.696, 0.9183, 0.5286], ["O", 0.6457, 0.1882, 0.8771], ["O", 0.7218, 0.0703, 0.9411], ["O", 0.4043, 0.9534, 0.9073], ["O", 0.0685, 0.5886, 0.7517], ["O", 0.2453, 0.568, 0.7072], ["O", 0.8039, 0.4636, 0.5624], ["Si", 0.1403, 0.3647, 0.6655], ["O", 0.004, 0.2744, 0.4933], ["O", 0.9517, 0.7591, 0.6985], ["O", 0.3248, 0.484, 0.4928], ["O", 0.0582, 0.9467, 0.6742], ["O", 0.8778, 0.4633, 0.9056], ["O", 0.0105, 0.3715, 0.5665], ["O", 0.7494, 0.8105, 0.834], ["O", 0.1929, 0.4868, 0.5667], ["Si", 0.3243, 0.5347, 0.806], ["O", 0.9867, 0.5858, 0.5831], ["O", 0.7806, 0.3273, 0.487], ["O", 0.3627, 0.8916, 0.5381], ["O", 0.1351, 0.1837, 0.9781], ["O", 0.2345, 0.7801, 0.5837], ["Nb", 0.6586, 0.2699, 0.8276], ["O", 0.5606, 0.1994, 0.538], ["O", 0.9334, 0.5123, 0.5005], ["O", 0.435, 0.383, 0.5563], ["O", 0.2845, 0.6621, 0.8135], ["O", 0.0865, 0.4627, 0.6371], ["O", 0.0811, 0.7558, 0.6365], ["Nb", 0.9003, 0.113, 0.8329], ["O", 0.4188, 0.1685, 0.8813], ["Si", 0.0942, 0.1724, 0.5056], ["O", 0.2807, 0.2566, 0.5852], ["O", 0.6838, 0.4107, 0.8667], ["O", 0.57, 0.9107, 0.5101], ["O", 0.2141, 0.2731, 0.5064], ["O", 0.1736, 0.078, 0.8032], ["Si", 0.4546, 0.8328, 0.5098], ["Nb", 0.6949, 0.1667, 0.5691], ["O", 0.7147, 0.5375, 0.6332], ["O", 0.5763, 0.6172, 0.9846], ["O", 0.0984, 0.4068, 0.9553], ["O", 0.2914, 0.7745, 0.8848], ["Nb", 0.8956, 0.3531, 0.5226], ["O", 0.6835, 0.4361, 0.7056], ["O", 0.8838, 0.8724, 0.9729], ["Si", 0.7512, 0.4153, 0.91], ["Si", 0.2704, 0.9915, 0.7891], ["Si", 0.3447, 0.0748, 0.9042], ["O", 0.2535, 0.9746, 0.7408], ["O", 0.5774, 0.546, 0.5667], ["O", 0.3197, 0.3242, 0.9902]]}, "structure_after_r2scan": {"lattice_angstrom": [[11.81, 0.0, 0.0], [0.0, 11.81, 0.0], [0.0, 0.0, 33.413]], "sites_fractional": [["In", 0.0301, 0.0197, 0.4302], ["In", 0.289, 0.2182, 0.4469], ["In", 0.0488, 0.5337, 0.4413], ["In", 0.2586, 0.7426, 0.438], ["In", 0.4935, 0.9933, 0.4395], ["In", 0.7297, 0.2406, 0.4352], ["In", 0.4738, 0.4692, 0.4496], ["In", 0.804, 0.7919, 0.4406], ["P", 0.1449, 0.3691, 0.4045], ["P", 0.3865, 0.119, 0.3907], ["P", 0.1443, 0.8757, 0.3929], ["P", 0.3862, 0.6132, 0.3987], ["P", 0.6169, 0.3827, 0.3971], ["P", 0.8775, 0.132, 0.3963], ["P", 0.6377, 0.8751, 0.4005], ["P", 0.8845, 0.6254, 0.4013], ["In", 0.01, 0.2624, 0.3549], ["In", 0.2548, 0.0039, 0.3491], ["In", 0.0038, 0.7523, 0.3535], ["In", 0.2515, 0.4983, 0.3545], ["In", 0.5059, 0.2561, 0.3511], ["In", 0.752, 0.0024, 0.3526], ["In", 0.5049, 0.7486, 0.3552], ["In", 0.7517, 0.5042, 0.3548], ["P", 0.125, 0.125, 0.3093], ["P", 0.375, 0.375, 0.3093], ["P", 0.125, 0.625, 0.3093], ["P", 0.375, 0.875, 0.3093], ["P", 0.625, 0.125, 0.3093], ["P", 0.875, 0.375, 0.3093], ["P", 0.625, 0.625, 0.3093], ["P", 0.875, 0.875, 0.3093], ["In", 0.0, 0.0, 0.2651], ["In", 0.25, 0.25, 0.2651], ["In", 0.0, 0.5, 0.2651], ["In", 0.25, 0.75, 0.2651], ["In", 0.5, 0.0, 0.2651], ["In", 0.75, 0.25, 0.2651], ["In", 0.5, 0.5, 0.2651], ["In", 0.75, 0.75, 0.2651], ["P", 0.125, 0.375, 0.2209], ["P", 0.375, 0.125, 0.2209], ["P", 0.125, 0.875, 0.2209], ["P", 0.375, 0.625, 0.2209], ["P", 0.625, 0.375, 0.2209], ["P", 0.875, 0.125, 0.2209], ["P", 0.625, 0.875, 0.2209], ["P", 0.875, 0.625, 0.2209], ["In", 0.0, 0.25, 0.1767], ["In", 0.25, 0.0, 0.1767], ["In", 0.0, 0.75, 0.1767], ["In", 0.25, 0.5, 0.1767], ["In", 0.5, 0.25, 0.1767], ["In", 0.75, 0.0, 0.1767], ["In", 0.5, 0.75, 0.1767], ["In", 0.75, 0.5, 0.1767], ["P", 0.125, 0.125, 0.1325], ["P", 0.375, 0.375, 0.1325], ["P", 0.125, 0.625, 0.1325], ["P", 0.375, 0.875, 0.1325], ["P", 0.625, 0.125, 0.1325], ["P", 0.875, 0.375, 0.1325], ["P", 0.625, 0.625, 0.1325], ["P", 0.875, 0.875, 0.1325], ["In", 0.9931, 0.0076, 0.0877], ["In", 0.2547, 0.2443, 0.0885], ["In", 0.993, 0.5052, 0.0902], ["In", 0.2443, 0.7557, 0.089], ["In", 0.5027, 0.9972, 0.0884], ["In", 0.7445, 0.2537, 0.0856], ["In", 0.4956, 0.5031, 0.087], ["In", 0.7404, 0.759, 0.0892], ["P", 0.1259, 0.3804, 0.0523], ["P", 0.3685, 0.106, 0.0451], ["P", 0.1136, 0.8768, 0.0443], ["P", 0.3558, 0.6236, 0.0454], ["P", 0.6187, 0.3794, 0.041], ["P", 0.8721, 0.128, 0.0389], ["P", 0.6247, 0.8807, 0.0389], ["P", 0.8549, 0.6223, 0.05], ["In", 0.0002, 0.2761, 0.0041], ["In", 0.2301, 0.9962, 0.9964], ["In", 0.9926, 0.7316, 0.0086], ["In", 0.2294, 0.4912, 0.998], ["In", 0.4847, 0.246, 0.0041], ["In", 0.7715, 0.9828, 0.993], ["In", 0.4873, 0.7449, 0.0047], ["In", 0.7396, 0.5194, 0.9951], ["O", 0.503, 0.606, 0.8803], ["O", 0.4738, 0.4669, 0.6283], ["O", 0.099, 0.7226, 0.8432], ["Nb", 0.3596, 0.3041, 0.8723], ["O", 0.3615, 0.5238, 0.9568], ["O", 0.6184, 0.117, 0.7951], ["O", 0.5972, 0.5259, 0.4862], ["Nb", 0.4968, 0.5542, 0.9351], ["Si", 0.5269, 0.4369, 0.586], ["O", 0.1, 0.1444, 0.5526], ["O", 0.2236, 0.049, 0.8784], ["Nb", 0.2938, 0.3896, 0.5304], ["Si", 0.8558, 0.7653, 0.9341], ["O", 0.2926, 0.6261, 0.634], ["Nb", 0.2077, 0.9568, 0.6855], ["O", 0.5847, 0.8806, 0.7726], ["O", 0.4394, 0.2998, 0.4788], ["O", 0.2341, 0.9926, 0.5874], ["O", 0.9162, 0.9482, 0.5652], ["O", 0.5052, 0.7036, 0.5206], ["O", 0.8555, 0.5236, 0.7749], ["O", 0.8583, 0.7331, 0.767], ["Si", 0.5045, 0.1827, 0.4938], ["Si", 0.3444, 0.8192, 0.923], ["O", 0.4669, 0.5015, 0.7094], ["O", 0.1108, 0.2391, 0.6416], ["O", 0.6602, 0.6099, 0.753], ["Nb", 0.9776, 0.9074, 0.5136], ["O", 0.1366, 0.895, 0.5241], ["Nb", 0.1883, 0.1478, 0.6003], ["O", 0.879, 0.5167, 0.6929], ["O", 0.9243, 0.0322, 0.7873], ["O", 0.548, 0.1898, 0.9514], ["O", 0.9036, 0.6182, 0.8464], ["O", 0.8924, 0.4204, 0.9869], ["Nb", 0.3618, 0.5105, 0.6675], ["O", 0.9621, 0.8688, 0.4575], ["O", 0.2451, 0.8538, 0.8111], ["O", 0.7209, 0.0519, 0.5311], ["O", 0.1384, 0.6556, 0.4675], ["O", 0.955, 0.7399, 0.5242], ["O", 0.9567, 0.7736, 0.9009], ["O", 0.4776, 0.4083, 0.9023], ["O", 0.6662, 0.4752, 0.937], ["O", 0.2585, 0.2892, 0.916], ["Si", 0.2452, 0.2289, 0.9594], ["O", 0.6038, 0.1419, 0.4623], ["O", 0.6573, 0.571, 0.8293], ["Nb", 0.5939, 0.479, 0.7467], ["O", 0.8212, 0.2386, 0.5597], ["Nb", 0.9896, 0.4929, 0.945], ["O", 0.7341, 0.6567, 0.5262], ["O", 0.8737, 0.8623, 0.6339], ["O", 0.7486, 0.0533, 0.6089], ["Si", 0.6039, 0.607, 0.5238], ["Si", 0.0054, 0.6713, 0.8729], ["O", 0.3919, 0.0101, 0.8004], ["Si", 0.6605, 0.1631, 0.9263], ["O", 0.8603, 0.6377, 0.9529], ["O", 0.0793, 0.5952, 0.9829], ["Si", 0.7527, 0.4219, 0.6036], ["O", 0.2404, 0.2464, 0.8385], ["O", 0.8127, 0.2256, 0.8232], ["O", 0.2437, 0.4528, 0.7734], ["O", 0.6056, 0.925, 0.8589], ["Si", 0.815, 0.9324, 0.598], ["O", 0.3349, 0.4562, 0.8474], ["O", 0.7521, 0.2676, 0.9305], ["O", 0.155, 0.1112, 0.4635], ["O", 0.4076, 0.0875, 0.4865], ["O", 0.2683, 0.8331, 0.6584], ["O", 0.6366, 0.3459, 0.5924], ["Si", 0.0721, 0.4665, 0.5864], ["O", 0.405, 0.836, 0.4635], ["O", 0.2491, 0.0796, 0.6585], ["O", 0.7408, 0.8114, 0.9125], ["Nb", 0.7887, 0.645, 0.8088], ["O", 0.8187, 0.3522, 0.6394], ["O", 0.8224, 0.9793, 0.8645], ["Nb", 0.8886, 0.6098, 0.5378], ["O", 0.4421, 0.7364, 0.942], ["O", 0.7905, 0.873, 0.4972], ["Si", 0.7767, 0.4521, 0.6722], ["Si", 0.2133, 0.7361, 0.6283], ["O", 0.1149, 0.3843, 0.7094], ["O", 0.4944, 0.311, 0.836], ["O", 0.6384, 0.37, 0.7863], ["Si", 0.2325, 0.745, 0.8394], ["Nb", 0.9227, 0.6165, 0.7357], ["Si", 0.9815, 0.8145, 0.6603], ["O", 0.0575, 0.5737, 0.9007], ["O", 0.4621, 0.5122, 0.7925], ["O", 0.2834, 0.3735, 0.6609], ["Nb", 0.5398, 0.4788, 0.8478], ["O", 0.3139, 0.1041, 0.9491], ["O", 0.9869, 0.0605, 0.4971], ["O", 0.2602, 0.8577, 0.9585], ["Si", 0.1682, 0.4913, 0.735], ["O", 0.7143, 0.8657, 0.5728], ["Nb", 0.548, 0.9762, 0.8084], ["Si", 0.2382, 0.8862, 0.5575], ["Si", 0.1698, 0.1294, 0.8433], ["Si", 0.7312, 0.8762, 0.8691], ["O", 0.0379, 0.1451, 0.8545], ["Si", 0.6955, 0.9158, 0.5275], ["O", 0.6416, 0.1633, 0.8768], ["O", 0.7199, 0.0473, 0.9404], ["O", 0.4026, 0.9368, 0.9061], ["O", 0.0724, 0.5795, 0.7496], ["O", 0.2491, 0.561, 0.7054], ["O", 0.8076, 0.4609, 0.5618], ["Si", 0.1445, 0.358, 0.6624], ["O", 0.0001, 0.2667, 0.4911], ["O", 0.9372, 0.7403, 0.696], ["O", 0.3231, 0.4838, 0.4899], ["O", 0.054, 0.9281, 0.6753], ["O", 0.8743, 0.4376, 0.907], ["O", 0.0099, 0.3625, 0.5649], ["O", 0.7543, 0.7843, 0.8346], ["O", 0.1957, 0.4745, 0.5635], ["Si", 0.3262, 0.5178, 0.8044], ["O", 0.9945, 0.5794, 0.5795], ["O", 0.7772, 0.3245, 0.4867], ["O", 0.3634, 0.8742, 0.5388], ["O", 0.1347, 0.1657, 0.979], ["O", 0.221, 0.77, 0.5819], ["Nb", 0.654, 0.2443, 0.8273], ["O", 0.557, 0.1914, 0.5394], ["O", 0.9364, 0.5046, 0.4986], ["O", 0.4368, 0.3862, 0.5557], ["O", 0.2897, 0.646, 0.8127], ["O", 0.0903, 0.4562, 0.6341], ["O", 0.0777, 0.7383, 0.6374], ["Nb", 0.8983, 0.0908, 0.8328], ["O", 0.4159, 0.1523, 0.8807], ["Si", 0.0931, 0.1678, 0.5039], ["O", 0.2897, 0.2407, 0.5822], ["O", 0.6816, 0.3858, 0.8663], ["O", 0.5689, 0.907, 0.5096], ["O", 0.2098, 0.2707, 0.5047], ["O", 0.1765, 0.064, 0.8006], ["Si", 0.4558, 0.8256, 0.5086], ["Nb", 0.6938, 0.1611, 0.5695], ["O", 0.7216, 0.5263, 0.6341], ["O", 0.5815, 0.6102, 0.9819], ["O", 0.0965, 0.3837, 0.9564], ["O", 0.2878, 0.7589, 0.8835], ["Nb", 0.8949, 0.3468, 0.5211], ["O", 0.6831, 0.4123, 0.7039], ["O", 0.8827, 0.8484, 0.9728], ["Si", 0.7465, 0.392, 0.9101], ["Si", 0.2668, 0.9691, 0.7878], ["Si", 0.3419, 0.0577, 0.9032], ["O", 0.2549, 0.9541, 0.7393], ["O", 0.5836, 0.5477, 0.5669], ["O", 0.3171, 0.3081, 0.9897]]}, "definitions": "The barrier for holes is the channel's valence edge less the insulator's, and that for electrons is the insulator's conduction edge less the channel's. By our own rule, the glass's valence edge passes over one filled level for every 20 anions, which in oxides usually puts it 0.2 to 0.7 eV under the highest, and with nitrogen can put it further. Its conduction edge passes over up to as many empty levels that are spread over fewer than ten atoms.", "run_times": ["r²SCAN and HSE06 on the channel's crystal in our DFT code (8 atoms): 28 s on 16 vCPUs (AMD EPYC).", "melt, quench and vibrations of the glass with PET-MAD, 6 runs (112 atoms): 2,250 to 2,415 s each on 4 vCPUs (AMD EPYC).", "r²SCAN relaxation of the glass in our DFT code, 6 runs (112 atoms): 151 to 645 s each on 16 vCPUs (AMD EPYC, Intel Xeon).", "levels of the glass in our DFT code, once with HSE06 and twice with dielectric-dependent PBE0, 6 runs (112 atoms): 336 to 1,456 s each on 16 vCPUs (AMD EPYC, Intel Xeon).", "melt and quench of the insulator on the channel with PET-MAD, 10 runs (244 atoms): 510 to 2,086 s each on 16 vCPUs (AMD EPYC, Intel Xeon).", "r²SCAN relaxation of the stack in our DFT code, 10 runs (244 atoms): 252 to 697 s each on 16 vCPUs (AMD EPYC, Intel Xeon)."]}